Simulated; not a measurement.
{"formula": "ZnO2", "space_group": "Pa-3", "property": "Seebeck coefficient against doping and temperature", "of": {"carriers": "holes"}, "method": {"name": "Boltzmann equation at a constant relaxation time, on HSE06's bands with spin–orbit coupling, as our own script fitted them to its levels and r²SCAN's", "program": "The DFT code and BoltzTraP2 26.3.1", "known_error": "In our only tests with gaps over 1 eV in r²SCAN, on three oxides and TiCoSb, whose gaps reach 2.2 eV, it fell short of all 14 measured coefficients, typically by a third."}, "notes": ["BoltzTraP2 interpolated the bands from 166 k-points that symmetry leaves distinct, and misses further points near the edges by about 2 meV.", "Each mass is that of one parabolic band with as many holes and the same conductivity or Seebeck coefficient.", "While one sign of carrier conducts, the coefficient depends on how the relaxation time changes with energy, and not on its length. The second set of values has scattering in proportion to the density of states, which in doped crystals missed measurements by more, nearly always falling short, and sometimes had the wrong sign.", "Doping only moves the Fermi level in the static crystal's bands, which is crude at 10²¹ per cm³. Phonon drag and polarons are left out, and whether the crystal can be so doped or so heated isn't calculated.", "The remaining notes are on the crystal's structure and ground state.", "The gap in r²SCAN is typically 20 to 30% too narrow, by our tests."], "caution": "Some of these results are doubtful; see the notes after them.", "values": {"net_doping_per_cm3": [1e+18, 1e+19, 1e+20, 1e+21], "seebeck_coefficient_microvolt_per_K": {"300 K": [626, 429, 238, 84], "600 K": [722, 524, 328, 151], "900 K": [783, 585, 388, 203]}, "seebeck_coefficient_with_scattering_by_density_of_states_microvolt_per_K": {"300 K": [572, 375, 190, 52], "600 K": [665, 467, 272, 96], "900 K": [716, 518, 321, 136]}, "conductivity_over_relaxation_time_1e18_per_ohm_m_s": {"300 K": [0.023, 0.23, 2.3, 23], "600 K": [0.023, 0.23, 2.3, 22], "900 K": [0.022, 0.22, 2.2, 21]}, "fermi_level_below_the_valence_band_top_eV": {"300 K": [-0.12, -0.06, 0.0, 0.12], "600 K": [-0.3, -0.18, -0.06, 0.1], "900 K": [-0.51, -0.33, -0.14, 0.06]}, "conductivity_mass_in_electron_masses": {"300 K": [1.2, 1.2, 1.2, 1.2], "600 K": [1.2, 1.2, 1.2, 1.3], "900 K": [1.3, 1.3, 1.3, 1.3]}, "seebeck_mass_in_electron_masses": {"300 K": [2.8, 2.8, 2.8, 2.9], "600 K": [2.9, 2.9, 3.0, 3.1], "900 K": [3.1, 3.2, 3.2, 3.3]}, "highest_power_factor_over_relaxation_time_1e10_W_per_m_K2_s": {"300 K": 17, "600 K": 50, "900 K": 87}, "doping_at_that_power_factor_per_cm3": {"300 K": 5e+20, "600 K": 1e+21, "900 K": 1e+21}, "seebeck_coefficient_at_that_power_factor_microvolt_per_K": {"300 K": 122, "600 K": 151, "900 K": 203}, "gap_of_these_bands_eV": 4.46}, "structure": {"cell": {"a": 4.873}, "sites": [["Zn", "4a", 0, 0, 0], ["O", "8c", 0.4122, 0.4122, 0.4122]], "relaxed_in": "r²SCAN", "starting_structure": "a calculated one from the Materials Project"}, "ground_state": {"method": "r²SCAN", "program": "dft", "energy_above_hull_meV_per_atom": 213, "magnetic_order": "none"}, "notes_on_the_results": {"notes": ["The bands are r²SCAN's, corrected by a fit to HSE06's own levels at 47 k-points. Near the edges the fit misses a point that is left out of it by about 1 meV, on average.", "The bands have a gap of 4.46 eV, against a gap of 2.88 eV in r²SCAN with spin–orbit coupling.", "Within 0.3 eV of their top, the valence bands have maxima at Γ (one valley, shared by 2 bands).", "The highest power factor is sought among the dopings of 10¹⁷ to 10²¹ per cm³ that give the coefficient the carriers' own sign, and leave the Fermi level within 0.5 eV of the gap. At 600 and 900 K it is still rising at one of those limits.", "The remaining notes are on the crystal's structure and ground state.", "Learned potentials relaxed some other structures of this formula and put them higher, and DFT didn't calculate them, so one may still be lower."]}, "run_times": {"this_property": ["r²SCAN+SOC single point with band energies, 3 runs (12 atoms, 5×5×5 k-mesh): from 13 s (bands at 35 k-points) to 31 s (bands at 119 k-points) on 16 vCPUs (Intel Xeon), summing to 58 s.", "r²SCAN+SOC single point with band energies, 2 runs (12 atoms, 5×5×5 k-mesh): 16 s (bands at 6 k-points) and 20 s (bands at 12 k-points) on 4 vCPUs (Intel Xeon).", "Gaussian-process model of a hybrid's correction to the bands, 3 runs: 1 to 3 s each on 4 vCPUs (AMD EPYC), summing to 6 s.", "HSE06+SOC single point with band energies, 2 runs (12 atoms, 32 k-points, light settings): 4.7 min (bands at 18 k-points) and 11 min (bands at 23 k-points) on 16 vCPUs (Intel Xeon).", "BoltzTraP2, band interpolation and Boltzmann transport (12 atoms, 9 bands, 166 irreducible k-points): 9 s on 4 vCPUs (AMD EPYC).", "BoltzTraP2, band interpolation and search for valleys (12 atoms, 9 bands, 166 irreducible k-points): 5 s on 4 vCPUs (AMD EPYC).", "Together these used 4.4 vCPU-hours."]}}